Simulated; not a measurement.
{"formula": "V6WMo", "space_group": "Amm2", "property": "magnetic ground state among collinear orders", "method": {"name": "r²SCAN", "program": "dft", "known_error": "On metals of V to Ni other than oxides and halides in our tests, it told rightly whether a magnet has a net moment or is an antiferromagnet in 82 of 96, made strong magnets' net moments 14% too large on average, and gave moments to 13 of 22 that have no magnetic order. Its competing phases and elements may have used any of our builds. Put on one zero, their energies agreed within 0.13 meV per atom in nine of ten, but about one magnetic run in fifty ended in another state."}, "notes": ["The moments are spins alone, and a site's is that within a sphere whose radius is about 0.4 of its atom's shortest bond.", "A label such as V1 counts that element's sites, in the structure's order.", "The values with spin–orbit coupling rest on a further run, with no atom moved and the spins started along c. All the others leave it out.", "Plain r²SCAN's moments in the antiferromagnetic metals that we tested were about right where the measured ones are large, but 1 to 2 μB too high where those are about 2 μB or less. Plain r²SCAN also gives moments, small or large, to many metals that have no magnetic order."], "caution": "Some of these results are doubtful; see the notes after them.", "structure": {"cell": {"a": 4.302, "b": 6.065, "c": 8.538}, "sites": [["V", "2a", 0, 0, 0], ["V", "2b", 0.5, 0, 0.2397], ["V", "4d", 0, 0.2483, 0.7431], ["V", "4e", 0.5, 0.2496, 0.9942], ["W", "2a", 0, 0, 0.4894], ["Mo", "2b", 0.5, 0, 0.7464]], "relaxed_in": "r²SCAN", "starting_structure": "a calculated one from the Alexandria database"}, "values": {"magnetic_order": "antiferromagnetic", "kind_of_order_is_decided_in_this_method": true, "net_moment_μB_per_formula_unit": 0.0, "site_moments_μB": {"V1": [0.81, -0.81], "V2": [0.84, -0.84], "V3": [0.18, -0.18], "V4": [0.15, -0.15], "Mo": [0.04, -0.04]}, "with_spin_orbit": {"sizes_of_spin_moments_μB": {"V": {"from": 0.13, "to": 0.83}}}, "without_it_on_the_same_k_points": {"sizes_of_spin_moments_μB": {"V": {"from": 0.14, "to": 0.84}}}, "list_of_orders": [{"order": "the ground state's order (spins opposed in all of the V1–V2 pairs at 2.96 Å)", "energy_meV_per_magnetic_atom": -5.4}, {"order": "spins opposed in half of the V1–V2 pairs at 2.96 Å (0.3 to 0.7 μB on V)", "energy_meV_per_magnetic_atom": -2.1}, {"order": "parallel spins (0.4 μB on V)", "energy_meV_per_magnetic_atom": 0}, {"order": "no moments", "energy_meV_per_magnetic_atom": 3.9}]}, "ground_state": {"method": "r²SCAN", "program": "dft", "energy_above_hull_meV_per_atom": 8}, "notes_on_the_results": {"notes": ["By their coarse meshes of k-points, the list's energies can be several meV off.", "Spins are opposed in all of the V1–V2 pairs at 2.97 Å and in none of the V1–V1 pairs at 4.30 Å. The spins form alternating (110) layers, 1.8 Å apart. DFT often gives a metal weak moments that the real one lacks, so this one's may not be real.", "This is the lowest state found from 16 collinear starts. The list's distances and energies, per magnetic atom, are from rougher runs with fewer k-points, on the structure relaxed from parallel spins. With the two compared states relaxed and with the full k-points, this state lies 5.8 meV per magnetic atom below parallel spins. The atoms that count as magnetic here are 1/3 of the V."]}}